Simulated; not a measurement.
{"material": "Fm-3m NbN(100) on P6₃/mmc Sm(0001)", "family": "joints between two conductors", "design": {"substrate": "Sm", "film": "NbN", "fit": 1}, "method": "One abrupt interface between two stoichiometric slabs in vacuum, at 0 K, with the film strained to the substrate. Indices are on the axes of each space group's standard setting. Each crystal was relaxed beforehand in r²SCAN+rVV10 in VASP. The learned potential PET-MAD ranked its faces and endings, and with D3 chose the arrangement, and but for magnetic metals and some other magnets set the film's thinning and inner displacements and each slab's far face, which DFT holds as they are. r²SCAN+rVV10 in our DFT code (PAW, 480 eV, dipole correction) relaxed up to 6 Å on each side of the interface, and the same atoms of each slab alone, for up to three pairs of endings. The values are those of the pair with the highest work of separation less the cost of its two cuts, which is the potential's less what the bare slabs gain in DFT.", "check_against_measurements": {"summary": "The works were compared with published values for 30 pairs. The 6 pairs of solid elements, whose values rest on estimated surface energies, were 0.27 J/m² off (root mean square), but the 24 of a metal on a carbide, nitride or boride, mostly measured as liquid drops and then raised by 28% (the median by which the solid metals' calculated surface energies exceed their liquids' measured surface tensions), were 1.3 J/m² too high on average, and their differences hardly beat predicting none (1.15 against 1.26 J/m²). The work functions of 41 faces, nearly all of elements, were 0.31 eV off, and 0.11 eV too low on average. Works between other compounds, and the distance, are unchecked. About a fifth of the library was added after this comparison: most of its magnets, ordered alloys and semimetals, every crystal of over 24 atoms, and those with Pr, Nd or a noble gas.", "properties": {"work of separation": {"bar": "missed, with an error in a change of 1.18 J/m², against a bar of 0.45 and 1.44 for predicting no change", "least_change_taken_as_resolved": "1.45 J/m²"}, "contact potential": {"bar": "missed, with an error in a change of 0.41 eV, against a bar of 0.30 and 0.82 for predicting no change", "least_change_taken_as_resolved": "0.45 eV"}}}, "known_limit": "Where our DFT code holds a lanthanide's 4f shell in the core, it uses pslibrary's PAW files with an added f projector. That projector was set by agreement with VASP, so a repeat in VASP isn't wholly independent.", "warnings": ["The 4f electrons of Sm are held in the core, as for a trivalent atom, by pslibrary's PAW files with an added f projector that was set by agreement with VASP.", "Nothing tests how far the two crystals would react in time, or whether this interface could be grown. Other faces, endings or oxygen contents can give very different values."], "substrate": {"formula": "Sm", "space_group": "P6_3/mmc", "lattice_lengths_A": [3.631, 3.631, 11.685], "face": "(0001)", "cells_in_the_ending": 1, "outer_planes_before_relaxing": "Sm, Sm at 2.9 Å", "bare_work_function_eV": 3.36}, "film": {"formula": "NbN", "space_group": "Fm-3m", "lattice_lengths_A": [4.404, 4.404, 4.404], "face": "(100)", "cells_in_the_ending": 1, "outer_planes_before_relaxing": "NbN, NbN at 2.2 Å", "on_the_relaxed_bare_face": "each element's outermost atom lies at a depth of 0.0 Å for N and 0.3 Å for Nb", "note": "The lattice lengths are the unstrained crystal's, and the bare levels the strained film's.", "bare_work_function_eV": 3.15}, "fit": "6 cells of NbN(100) on 5 of Sm(0001), with [01-1] along [1-100], in 57.1 Å² and 92 atoms; the film is strained by +1.0% and −2.8% in the plane and +0.6% along its normal", "values": {"work_of_separation_J_per_m2": 2.53, "shortest_distance_across_A": 2.39, "contact_potential_eV": -0.21}, "standard_errors": {}, "definitions": {"work_of_separation_J_per_m2": "The energy to part the interface into two relaxed slabs, with the film still strained.", "shortest_distance_across_A": "The shortest distance between an atom of the substrate and one of the film.", "contact_potential_eV": "The film's work function less the substrate's, on the bare faces that join."}, "search": ["the learned potential PET-MAD, with D3's dispersion, relaxed 32 placings, and has a work of separation of 2.54 J/m² for this one", "Sm ends, before relaxing and in one cell of its face, in Sm, Sm at 2.9 Å", "NbN ends, before relaxing and in one cell of its face, in NbN, NbN at 2.2 Å", "the potential has no spin, and was given Y in place of Sm"], "other_endings": [], "bonding": "shortest distance across 2.39 Å (N–Sm, the film's atom first); contacts within 1.17 times their covalent radii and 0.7 Å of both atoms' shortest: N–Sm 10.5 per nm² at 2.39–3.12 Å, Nb–Sm 7.0 per nm² at 3.09–3.15 Å", "structure": {"cell_A": [[0.0, 6.29, 0.0], [-9.078, -3.145, 0.0], [0.0, 0.0, 35.84]], "symbols": "Sm Sm Sm Sm Sm Sm Sm Sm Sm Sm Sm Sm Sm Sm Sm Sm Sm Sm Sm Sm Nb N Nb N Nb N Nb N Nb N Nb N Nb N Nb N Nb N Nb N Nb N Nb N Nb N Nb N Nb N Nb N Nb N Nb N Nb N Nb N Nb N Nb N Nb N Nb N Nb N Nb N Nb N Nb N Nb N Nb N Nb N Nb N Nb N Nb N Nb N Nb N", "substrate_atoms": 20, "positions_from_the_learned_potential_A": [[-7.26, 2.09, 6.72], [-7.26, 0.0, 9.5], [-5.44, 1.05, 12.37], [-6.98, -0.1, 15.41], [-3.63, 2.09, 6.72], [-3.63, 0.0, 9.5], [-1.83, 1.05, 12.36], [-3.63, -0.03, 15.33], [-5.45, -1.06, 6.72], [-5.44, 3.15, 9.5], [-3.63, 4.17, 12.48], [-5.72, 3.05, 15.42], [-9.08, -1.06, 6.72], [-9.07, 3.15, 9.5], [-7.3, -2.07, 12.43], [-0.28, -0.1, 15.38], [-1.81, 5.23, 6.72], [-1.81, 3.15, 9.5], [-9.04, 1.07, 12.43], [-1.57, 3.05, 15.39], [-3.54, -0.24, 28.84], [-2.03, 4.47, 29.12], [-2.03, 4.48, 26.92], [-3.55, -0.24, 26.72], [-3.55, -0.24, 24.55], [-2.04, 4.47, 24.55], [-2.03, 4.7, 22.44], [-3.69, -0.16, 22.23], [-3.69, -0.14, 19.97], [-2.06, 4.69, 20.21], [-2.12, 4.64, 17.97], [-3.61, -0.09, 17.73], [-3.54, 2.9, 28.84], [-2.03, 1.33, 29.12], [-2.03, 1.33, 26.92], [-3.55, 2.9, 26.72], [-3.55, 2.9, 24.55], [-2.04, 1.33, 24.55], [-2.2, 1.44, 22.44], [-3.57, 3.15, 22.23], [-3.55, 3.08, 19.94], [-2.14, 1.39, 20.21], [-2.1, 1.46, 17.96], [-3.61, 3.04, 17.61], [-6.57, -0.24, 28.84], [-5.05, 4.47, 29.12], [-5.06, 4.48, 26.92], [-6.57, -0.24, 26.72], [-6.57, -0.24, 24.55], [-5.06, 4.47, 24.55], [-5.22, -1.71, 22.44], [-6.59, 0.01, 22.26], [-6.59, -0.06, 19.99], [-5.18, -1.74, 20.22], [-5.1, -1.64, 17.97], [-6.66, -0.11, 17.8], [-6.57, 2.9, 28.84], [-5.05, 1.33, 29.12], [-5.06, 1.33, 26.92], [-6.57, 2.9, 26.72], [-6.57, 2.9, 24.55], [-5.06, 1.33, 24.55], [-5.05, 1.56, 22.44], [-6.72, 2.98, 22.24], [-6.7, 3.0, 19.97], [-5.09, 1.54, 20.22], [-5.13, 1.44, 17.97], [-6.6, 3.05, 17.75], [-0.51, 2.9, 28.84], [-8.08, -1.82, 29.12], [-8.09, -1.81, 26.92], [-0.52, 2.9, 26.72], [-0.52, 2.9, 24.55], [-8.09, -1.81, 24.55], [-8.08, -1.58, 22.44], [-0.67, 2.98, 22.24], [-0.68, 3.01, 19.95], [-8.12, -1.59, 20.21], [-8.15, -1.69, 17.97], [-0.61, 3.05, 17.72], [-0.51, 6.05, 28.84], [-8.08, 1.33, 29.12], [-8.09, 1.33, 26.92], [-0.52, 6.05, 26.72], [-0.52, 6.05, 24.55], [-8.09, 1.33, 24.55], [-8.26, 1.43, 22.44], [-0.54, 0.0, 22.25], [-0.49, -0.06, 19.98], [-8.2, 1.39, 20.22], [-8.16, 1.47, 17.97], [-0.57, -0.11, 17.78]], "relaxed_positions_A": [[-7.26, 2.09, 6.72], [-7.26, 0.0, 9.5], [-5.45, 1.14, 12.36], [-6.98, -0.12, 15.45], [-3.63, 2.09, 6.72], [-3.63, 0.0, 9.5], [-1.79, 1.14, 12.36], [-3.62, -0.02, 15.22], [-5.45, -1.06, 6.72], [-5.44, 3.15, 9.5], [-3.61, 4.17, 12.45], [-5.85, 3.04, 15.61], [-9.08, -1.06, 6.72], [-9.07, 3.15, 9.5], [-7.25, -2.02, 12.42], [-0.25, -0.14, 15.44], [-1.81, 5.23, 6.72], [-1.81, 3.15, 9.5], [-9.06, 1.12, 12.41], [-1.41, 3.02, 15.6], [-3.6, -0.08, 28.96], [-2.09, 4.64, 29.24], [-2.09, 4.65, 27.03], [-3.61, -0.07, 26.83], [-3.61, -0.07, 24.66], [-2.09, 4.64, 24.66], [-1.94, 4.66, 22.53], [-3.58, -0.18, 22.34], [-3.56, -0.11, 20.11], [-2.04, 4.61, 20.28], [-2.15, 4.74, 18.12], [-3.6, -0.07, 17.61], [-3.6, 3.07, 28.96], [-2.09, 1.5, 29.24], [-2.09, 1.5, 27.03], [-3.61, 3.07, 26.83], [-3.61, 3.07, 24.66], [-2.09, 1.5, 24.66], [-2.24, 1.53, 22.54], [-3.61, 3.22, 22.41], [-3.66, 3.06, 20.14], [-2.09, 1.56, 20.3], [-2.15, 1.39, 18.12], [-3.59, 3.09, 17.83], [-6.63, -0.08, 28.96], [-5.11, 4.64, 29.24], [-5.12, 4.65, 27.03], [-6.63, -0.07, 26.83], [-6.63, -0.07, 24.66], [-5.12, 4.64, 24.66], [-5.24, -1.61, 22.54], [-6.64, 0.07, 22.39], [-6.73, -0.02, 20.14], [-5.16, -1.6, 20.28], [-5.06, -1.52, 18.11], [-6.64, -0.08, 17.87], [-6.63, 3.07, 28.96], [-5.11, 1.5, 29.24], [-5.12, 1.5, 27.03], [-6.63, 3.07, 26.83], [-6.63, 3.07, 24.66], [-5.12, 1.5, 24.66], [-4.97, 1.5, 22.54], [-6.6, 2.96, 22.42], [-6.56, 3.04, 20.14], [-5.12, 1.43, 20.3], [-5.02, 1.44, 18.13], [-6.55, 3.07, 17.95], [-0.57, 3.07, 28.96], [-8.14, -1.65, 29.24], [-8.15, -1.64, 27.03], [-0.58, 3.07, 26.83], [-0.58, 3.07, 24.66], [-8.15, -1.65, 24.66], [-7.99, -1.65, 22.55], [-0.57, 2.96, 22.41], [-0.49, 3.05, 20.14], [-8.07, -1.69, 20.3], [-8.18, -1.65, 18.13], [-0.67, 3.06, 17.95], [-0.57, 6.21, 28.96], [-8.14, 1.5, 29.24], [-8.15, 1.5, 27.03], [-0.58, 6.22, 26.83], [-0.58, 6.22, 24.66], [-8.15, 1.5, 24.66], [-8.29, 1.53, 22.54], [-0.58, 0.08, 22.39], [-0.58, 0.02, 20.14], [-8.18, 1.59, 20.3], [-8.12, 1.46, 18.13], [-0.55, -0.1, 17.86]], "largest_force_eV_per_A": 0.079}, "run_times": ["structure search with the learned potential PET-MAD and D3 (92 atoms): 98 s on 16 vCPUs (Intel Xeon).", "r²SCAN+rVV10 relaxation of a slab in our DFT code, 2 runs (72 to 92 atoms): 282 to 1,308 s each on 16 vCPUs (Intel Xeon).", "r²SCAN+rVV10 single point of a slab in our DFT code, 2 runs (72 to 92 atoms): 64 to 156 s each on 16 vCPUs (AMD EPYC).", "r²SCAN+rVV10 relaxation of a slab in our DFT code (20 atoms): 117 s on 16 vCPUs (AMD EPYC).", "r²SCAN+rVV10 single point of a slab in our DFT code (20 atoms): 80 s on 16 vCPUs (AMD EPYC)."]}